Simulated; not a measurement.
{"material": "amorphous Al₀.₈Zr₀.₂O₁.₆ on GaN", "family": "amorphous insulators on GaN and silicon carbide", "design": {"channel": "GaN", "host": "Al", "guest": "Zr", "share": 0.2, "nitrogen": 0}, "what": "one cell of amorphous Al₀.₈Zr₀.₂O₁.₆", "formula": "Al36Zr9O72", "method": "Quenched from the melt with the learned potential PET-MAD, which also gave the vibrations, and relaxed with its cell in r²SCAN (our DFT code). The gap with vibrations is from one snapshot, so its difference from the gap at rest is noisy. A gap is at Γ. It passes over one filled level for every 20 anions, and up to as many empty ones that are spread over fewer than ten atoms. The number of empty levels that are passed over is 1 in r²SCAN, 1 in HSE06, and in dielectric-dependent PBE0 2 at rest and 0 in the snapshot. So those four gaps may not all end on the same level. With no empty level passed over in each, and the same filled ones, the gaps would be 4.13, 5.34, 7.03 and 6.78 eV. Our DFT code is version 0.2.0, and VASP is version 6.6.1, in our patched build r10. PET-MAD gives forces in two ways, as the gradient of its energy and by a quicker direct prediction, which needn't agree with it. This cell was quenched with the gradient, and the glasses in the method's own check against measurements with the direct forces. The optical permittivity is from r²SCAN in VASP.", "check_against_measurements": {"summary": "Barriers for holes were compared with 18 photoemission values from three groups, mostly of simple oxides on GaN. A change of insulator within one group's values was 0.63 eV off, against 1.03 eV for predicting no change, but among the metal oxides alone it was hardly better than predicting no change. Barriers for electrons failed the same check (1.6 eV off, no better than no change), and oxynitrides, the interface's own dipole and the other properties are unchecked.", "properties": {"barrier for holes": {"bar": "missed, with an error in a change of 0.63 eV, where 0.5 was allowed and predicting no change gives 1.03", "least_change_taken_as_resolved": "0.65 eV"}}, "failed": {"barrier for electrons": "an error in a change of 1.63 eV, against a bar of 0.50 and 1.60 for predicting no change"}}, "known_limit": "Against 12 measured cases on GaN and SiC, ten of this method's conduction edges were within about 0.8 eV, as often high as low. MgO's was about 3 eV too low, and that of an oxide of Al and Ti 1.5 eV too high. So a change in the barrier for electrons between insulators was no better than predicting none.", "caveats": ["By our own rule, a cell is partly crystallised if its cations' strongest Bragg peak is over half a perfect crystal's. Glassy ones have 0.15 to 0.4 of it, and some lie between.", "The hybrid's gaps of these glasses can miss those of real films by about 2 eV either way. Silica's is 9.9 eV against a measured 8.9 (Afanas'ev and Stesmans, 2000), and MgO's barriers on GaN are 2.3 eV for holes and 0.1 for electrons, against a measured 1.2 and 2.8 (Supardan and colleagues, 2019)."], "quench_ps": 14.1, "partly_crystallised": false, "density_g_cm3": 3.361, "optical_permittivity_zz": 2.94, "gap_ev": {"r2scan": 4.369, "hse06": 5.517, "dielectric_dependent_pbe0": 7.489, "dielectric_dependent_pbe0_with_vibrations": 6.779}, "cations": {"Al": {"anions_around": 4.417, "median_bond_angstrom": 1.803}, "Zr": {"anions_around": 6.444, "median_bond_angstrom": 2.135}}, "largest_force_left_ev_angstrom": 0.041, "structure_from_learned_potential": {"lattice_angstrom": [[11.333, 0.0, 0.0], [0.0, 11.333, 0.0], [0.0, 0.0, 11.333]], "sites_fractional": [["O", 0.6004, 0.1345, 0.1283], ["O", 0.7875, 0.2151, 0.3215], ["O", 0.78, 0.8224, 0.4653], ["O", 0.2479, 0.5532, 0.2006], ["O", 0.6637, 0.4874, 0.9586], ["O", 0.2353, 0.799, 0.1082], ["O", 0.6321, 0.277, 0.8956], ["Al", 0.0844, 0.9092, 0.5545], ["O", 0.3186, 0.6017, 0.9984], ["O", 0.0184, 0.9487, 0.4126], ["O", 0.5244, 0.3259, 0.7146], ["O", 0.8161, 0.464, 0.2531], ["O", 0.1009, 0.6252, 0.9458], ["O", 0.2041, 0.6003, 0.4586], ["Al", 0.8638, 0.7741, 0.8643], ["O", 0.6071, 0.6467, 0.3685], ["Al", 0.7162, 0.4767, 0.1091], ["Al", 0.5667, 0.4928, 0.3573], ["O", 0.1825, 0.1321, 0.2965], ["Zr", 0.1246, 0.1422, 0.6863], ["O", 0.7647, 0.3143, 0.0948], ["Al", 0.8557, 0.3139, 0.2205], ["Zr", 0.1317, 0.4148, 0.2134], ["Al", 0.7418, 0.4216, 0.5752], ["Al", 0.3928, 0.8136, 0.1298], ["O", 0.6654, 0.9585, 0.6577], ["Al", 0.4926, 0.0716, 0.0281], ["O", 0.7228, 0.2573, 0.5868], ["O", 0.8173, 0.0522, 0.1263], ["Al", 0.0916, 0.0844, 0.4055], ["Al", 0.7967, 0.504, 0.8705], ["Al", 0.6716, 0.2657, 0.7361], ["O", 0.1769, 0.0547, 0.5366], ["O", 0.3896, 0.9492, 0.0466], ["Zr", 0.8511, 0.0375, 0.6955], ["Zr", 0.4079, 0.4937, 0.1408], ["Al", 0.6507, 0.9382, 0.821], ["O", 0.2101, 0.3578, 0.3818], ["O", 0.9442, 0.4293, 0.858], ["O", 0.2779, 0.4271, 0.8146], ["Al", 0.5595, 0.4106, 0.867], ["O", 0.9544, 0.1957, 0.714], ["Al", 0.3712, 0.5297, 0.8791], ["O", 0.7829, 0.5652, 0.5143], ["O", 0.4187, 0.2514, 0.466], ["Al", 0.2758, 0.8995, 0.7343], ["O", 0.9064, 0.8417, 0.2372], ["O", 0.9291, 0.1904, 0.9593], ["O", 0.0453, 0.5762, 0.1435], ["Al", 0.2212, 0.4538, 0.6746], ["Al", 0.0625, 0.3458, 0.4679], ["Al", 0.1208, 0.7035, 0.816], ["Al", 0.8813, 0.5121, 0.3941], ["O", 0.3973, 0.1701, 0.9597], ["O", 0.5961, 0.429, 0.4963], ["O", 0.1386, 0.2513, 0.8331], ["O", 0.9989, 0.2635, 0.1848], ["Al", 0.4727, 0.3524, 0.5691], ["O", 0.7092, 0.6532, 0.1503], ["O", 0.5726, 0.8083, 0.8143], ["Al", 0.9851, 0.2804, 0.8439], ["Al", 0.9281, 0.8095, 0.395], ["O", 0.1212, 0.3917, 0.0295], ["O", 0.3079, 0.3281, 0.1618], ["O", 0.0183, 0.9858, 0.6751], ["O", 0.6635, 0.0131, 0.3444], ["Al", 0.8361, 0.2158, 0.477], ["Al", 0.0149, 0.5017, 0.9874], ["O", 0.0191, 0.7645, 0.5195], ["O", 0.733, 0.4258, 0.7383], ["O", 0.4148, 0.4846, 0.3372], ["O", 0.1277, 0.3454, 0.6106], ["O", 0.9055, 0.6584, 0.3434], ["Zr", 0.7365, 0.1683, 0.9838], ["O", 0.9866, 0.7578, 0.7812], ["Al", 0.2952, 0.4845, 0.4334], ["O", 0.8752, 0.3763, 0.4922], ["Al", 0.7003, 0.9578, 0.4899], ["O", 0.3483, 0.4518, 0.579], ["O", 0.7519, 0.142, 0.796], ["Zr", 0.2724, 0.2865, 0.9601], ["O", 0.4619, 0.6701, 0.1436], ["O", 0.4345, 0.4118, 0.9709], ["O", 0.8056, 0.9151, 0.8297], ["Zr", 0.2124, 0.9642, 0.9865], ["O", 0.8632, 0.538, 0.0233], ["Al", 0.6143, 0.668, 0.7727], ["O", 0.5148, 0.85, 0.2327], ["O", 0.6104, 0.0262, 0.9375], ["Al", 0.7124, 0.105, 0.2341], ["O", 0.0209, 0.4478, 0.3552], ["Al", 0.0311, 0.1521, 0.075], ["O", 0.1823, 0.142, 0.0338], ["O", 0.8177, 0.0602, 0.5204], ["O", 0.4151, 0.9206, 0.6917], ["O", 0.5466, 0.8956, 0.4812], ["O", 0.2033, 0.8258, 0.6173], ["O", 0.7649, 0.6539, 0.8223], ["Al", 0.1901, 0.6473, 0.0799], ["Al", 0.6959, 0.6908, 0.4928], ["Al", 0.9067, 0.9241, 0.1081], ["Al", 0.146, 0.6874, 0.5641], ["O", 0.5054, 0.5585, 0.8059], ["Al", 0.5876, 0.7085, 0.226], ["O", 0.1653, 0.603, 0.6977], ["O", 0.0008, 0.2008, 0.4556], ["Zr", 0.335, 0.2121, 0.3173], ["O", 0.5836, 0.4595, 0.2021], ["O", 0.604, 0.7083, 0.6182], ["O", 0.4179, 0.0624, 0.2944], ["Zr", 0.8859, 0.6692, 0.1643], ["Al", 0.5371, 0.8562, 0.6353], ["O", 0.8839, 0.7955, 0.0202], ["O", 0.2162, 0.0305, 0.8048], ["Al", 0.5161, 0.9597, 0.3425], ["O", 0.2239, 0.8171, 0.8602], ["O", 0.0407, 0.9886, 0.0643]]}, "structure_after_r2scan": {"lattice_angstrom": [[11.529, 0.003, -0.063], [0.003, 11.264, -0.064], [-0.063, -0.064, 11.201]], "sites_fractional": [["O", 0.6004, 0.1368, 0.1274], ["O", 0.7892, 0.2136, 0.3194], ["O", 0.7785, 0.8234, 0.4669], ["O", 0.2479, 0.5547, 0.2017], ["O", 0.6663, 0.4871, 0.959], ["O", 0.2408, 0.8013, 0.1097], ["O", 0.6309, 0.2745, 0.8956], ["Al", 0.0831, 0.9085, 0.5547], ["O", 0.3165, 0.5987, 0.9987], ["O", 0.0148, 0.9487, 0.4138], ["O", 0.5256, 0.3262, 0.714], ["O", 0.8171, 0.4633, 0.2529], ["O", 0.1019, 0.6247, 0.9471], ["O", 0.2092, 0.6045, 0.4552], ["Al", 0.8647, 0.7725, 0.8629], ["O", 0.6066, 0.6485, 0.3672], ["Al", 0.7146, 0.4767, 0.112], ["Al", 0.5648, 0.4949, 0.3584], ["O", 0.1809, 0.1298, 0.2973], ["Zr", 0.1236, 0.1402, 0.6889], ["O", 0.7659, 0.3147, 0.0936], ["Al", 0.8571, 0.3128, 0.2201], ["Zr", 0.1293, 0.4198, 0.2147], ["Al", 0.7396, 0.4206, 0.5738], ["Al", 0.3964, 0.8149, 0.1265], ["O", 0.6644, 0.9594, 0.6579], ["Al", 0.4946, 0.0733, 0.0245], ["O", 0.7206, 0.256, 0.5837], ["O", 0.8124, 0.0488, 0.1253], ["Al", 0.089, 0.0831, 0.4047], ["Al", 0.7965, 0.5033, 0.8708], ["Al", 0.6712, 0.2648, 0.7347], ["O", 0.1743, 0.0536, 0.5368], ["O", 0.3923, 0.9491, 0.0408], ["Zr", 0.8542, 0.0375, 0.6963], ["Zr", 0.4067, 0.4945, 0.1422], ["Al", 0.6553, 0.9373, 0.8203], ["O", 0.2098, 0.3593, 0.3807], ["O", 0.943, 0.4296, 0.8568], ["O", 0.2808, 0.4246, 0.8153], ["Al", 0.5607, 0.4096, 0.869], ["O", 0.9557, 0.1952, 0.7138], ["Al", 0.3743, 0.5289, 0.8789], ["O", 0.7804, 0.5653, 0.5148], ["O", 0.4185, 0.2522, 0.4628], ["Al", 0.2765, 0.8969, 0.7348], ["O", 0.9039, 0.8426, 0.2386], ["O", 0.9311, 0.1893, 0.9609], ["O", 0.0453, 0.5788, 0.1467], ["Al", 0.2222, 0.4522, 0.6751], ["Al", 0.066, 0.3439, 0.4668], ["Al", 0.1193, 0.7024, 0.8162], ["Al", 0.8803, 0.5118, 0.397], ["O", 0.3961, 0.1709, 0.9594], ["O", 0.5936, 0.4304, 0.4974], ["O", 0.1367, 0.2515, 0.836], ["O", 0.9994, 0.2647, 0.1876], ["Al", 0.4722, 0.3537, 0.5689], ["O", 0.7101, 0.6521, 0.1495], ["O", 0.5752, 0.8094, 0.8146], ["Al", 0.9854, 0.2807, 0.846], ["Al", 0.9246, 0.8101, 0.397], ["O", 0.1169, 0.3914, 0.0306], ["O", 0.3059, 0.3289, 0.1598], ["O", 0.0186, 0.9843, 0.6777], ["O", 0.6597, 0.0174, 0.3462], ["Al", 0.8365, 0.2155, 0.4768], ["Al", 0.0139, 0.5034, 0.9877], ["O", 0.0191, 0.7628, 0.5187], ["O", 0.7329, 0.4246, 0.7381], ["O", 0.415, 0.4867, 0.3382], ["O", 0.1297, 0.3432, 0.6107], ["O", 0.9018, 0.6584, 0.3451], ["Zr", 0.7385, 0.1681, 0.9828], ["O", 0.9858, 0.7539, 0.7813], ["Al", 0.2963, 0.4861, 0.4326], ["O", 0.8706, 0.3756, 0.4918], ["Al", 0.6983, 0.9593, 0.4911], ["O", 0.3473, 0.4512, 0.5798], ["O", 0.7564, 0.1444, 0.7956], ["Zr", 0.2727, 0.2869, 0.9624], ["O", 0.4644, 0.6703, 0.1399], ["O", 0.4378, 0.4129, 0.9723], ["O", 0.8077, 0.9152, 0.8302], ["Zr", 0.2146, 0.9649, 0.9891], ["O", 0.8648, 0.5392, 0.0228], ["Al", 0.615, 0.6673, 0.7734], ["O", 0.519, 0.8522, 0.228], ["O", 0.6111, 0.0286, 0.9339], ["Al", 0.7102, 0.1047, 0.2334], ["O", 0.0207, 0.4507, 0.3608], ["Al", 0.0348, 0.1534, 0.0763], ["O", 0.1833, 0.1419, 0.036], ["O", 0.8178, 0.0597, 0.5213], ["O", 0.4126, 0.914, 0.6887], ["O", 0.5469, 0.8958, 0.4802], ["O", 0.2009, 0.8255, 0.6167], ["O", 0.7645, 0.6541, 0.8219], ["Al", 0.192, 0.6489, 0.0809], ["Al", 0.6957, 0.6917, 0.4929], ["Al", 0.9077, 0.9253, 0.1089], ["Al", 0.1454, 0.6866, 0.5618], ["O", 0.5064, 0.5591, 0.8075], ["Al", 0.5896, 0.7092, 0.2227], ["O", 0.1636, 0.601, 0.6963], ["O", 0.9997, 0.2011, 0.4542], ["Zr", 0.3317, 0.2099, 0.3149], ["O", 0.5824, 0.4602, 0.2026], ["O", 0.6038, 0.7075, 0.6175], ["O", 0.4148, 0.06, 0.2909], ["Zr", 0.885, 0.6693, 0.1646], ["Al", 0.5365, 0.8556, 0.6352], ["O", 0.8857, 0.7949, 0.02], ["O", 0.2186, 0.0294, 0.806], ["Al", 0.5157, 0.9614, 0.3415], ["O", 0.2227, 0.8152, 0.86], ["O", 0.0404, 0.9898, 0.0682]]}, "run_times": ["r²SCAN and HSE06 on the channel's crystal in our DFT code (4 atoms): 11 s on 16 vCPUs (Intel Xeon).", "melt and quench of the insulator on the channel with PET-MAD, 10 runs (294 atoms): 998 to 1,657 s each on 16 vCPUs (AMD EPYC, Intel Xeon).", "r²SCAN relaxation of the stack in our DFT code, 10 runs (384 atoms): 282 to 638 s each on 16 vCPUs (AMD EPYC, Intel Xeon).", "melt, quench and vibrations of the glass with PET-MAD, on its energy's gradient, 6 runs (117 atoms): 4,792 to 5,523 s each on 4 vCPUs (AMD EPYC).", "r²SCAN relaxation of the glass in our DFT code, 6 runs (117 atoms): 91 to 323 s each on 16 vCPUs (AMD EPYC, Intel Xeon).", "levels of the glass in our DFT code, once with HSE06 and twice with dielectric-dependent PBE0, 6 runs (117 atoms): 148 to 467 s each on 16 vCPUs (AMD EPYC, Intel Xeon)."]}